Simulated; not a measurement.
{"formula": "TiPdAl", "space_group": "P6_3/mmc", "property": "magnetic moments under pressure", "method": {"name": "r²SCAN, from cells of slightly less and more volume with the shape and atoms relaxed, at 0 K", "program": "dft", "known_error": "In our tests of r²SCAN on three strongly magnetic metals, the net moment's fall with pressure was within 12% of the measured one in two of them, but three times too small in YFe₂, and in 29 crystals whose d ln m/d ln V was 1 or more, another meta-GGA found no magnetic order in half, and typically differed by a factor of two in the rest."}, "caution": "The crystal's structure or ground state is in some doubt; see the notes after the results.", "values": {"log_moment_slope_with_log_volume": 3.78, "hydrostatic_bulk_modulus_GPa": 139}, "structure": {"cell": {"a": 4.425, "c": 5.429}, "sites": [["Ti", "2a", 0, 0, 0], ["Pd", "2c", "1/3", "2/3", 0.25], ["Al", "2d", "1/3", "2/3", 0.75]], "relaxed_in": "r²SCAN", "starting_structure": "a calculated one, made by putting other elements into a structure from the Materials Project or the Crystallography Open Database and relaxing it with the learned potential PET-OMat"}, "ground_state": {"method": "r²SCAN", "program": "dft", "energy_above_hull_meV_per_atom": 0, "magnetic_order": "antiferromagnetic"}, "notes_on_the_results": {"notes": ["With 2% less and more volume (steps of 0.02 in ln V), and the shape and atoms relaxed, in the same magnetic order, the pressure changes by +2.87 and −2.67 GPa, which is a bulk modulus of 139 GPa. Each 1% of volume changes a by 0.22% and c by 0.56%.", "The integral of the spin density's size, which is 0.21 μB per atom, changes by −8.13% when squeezed and by +7.00% when stretched, so d ln m/d ln V is 3.78.", "The remaining notes are on the crystal's structure and ground state.", "DFT often gives a metal weak moments that the real one lacks, so this one's may not be real.", "In its magnetic order, a distortion shifts atoms by up to 0.03 Å, which is averaged out in the structure that is given."]}, "run_times": {"this_property": ["r²SCAN relaxation in a fixed cell, 8 runs (24 atoms, 288 k-points, spin-polarised): from 1.8 min (2 steps) to 3.0 min (4 steps) on 16 vCPUs (AMD EPYC), summing to 18 min."]}}